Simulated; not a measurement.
{"material": "Fe₂CuGe₂ on α-Ga₂O₃(0001)", "family": "contacts to zinc oxide and gallium oxide", "design": {"semiconductor": "alpha-Ga2O3", "face": "(0001)", "contact": "Fe2CuGe2"}, "name": "Fe₂CuGe₂ on α-Ga₂O₃(0001)", "semiconductor": "alpha-Ga2O3", "semiconductor_face": "(0001)", "contact": "Fe2CuGe2", "contact_structure": "relaxed from COD 1540756", "contact_space_group": "Pmma", "spin": "parallel moments", "terminating_element": null, "segregated_element": null, "method": "Periodic cells of alternating semiconductor and contact, each with two interfaces and its own orientation of the contact, which takes the strain. The learned potential PET-MAD chose each cell's endings and arrangement. Our DFT code then relaxed all but the semiconductor's middle in r²SCAN (PAW, 480 eV). A barrier joins r²SCAN's Fermi level to the bulk's HSE06 band edges through the electrostatic potential in that middle, with spin–orbit coupling in the valence edge. It and the interface energy are means of the cell's two interfaces. The interface energy is against the bulk semiconductor and the strained contact, whose strain energy is the learned potential's, at the chemical potentials given, which are in the middle of any range that is left free, and against the pure element for any added atoms. That with no reservoir has each cell at the potentials that favour it least, of those that the two crystals allow. A relaxation has settled once its forces are under 0.12 eV/Å and the next step promises under 0.03 eV, or once they are under 0.35 eV/Å and two steps have gained under 0.03 eV.", "check_against_measurements": {"summary": "This method failed its comparison with measurements on such contacts. Against published electron barriers of 28 contacts on ZnO and β-Ga₂O₃, it was 0.57 eV off (root mean square), and 0.28 eV too low on average. The difference between two contacts was 0.75 eV off, which is worse than the 0.25 eV of predicting none, as it makes barriers vary with the metal far more than measured ones do. Compounds and interface energies are unchecked. That comparison came before the search was made to favour stoichiometric faces, and a rerun of most of its cases was still worse than predicting none. The calculated gaps of ZnO and β-Ga₂O₃ are only 2.50 and 4.19 eV, against a measured 3.35 (as quoted in Allen's thesis, University of Canterbury, 2008) and 4.88 (as quoted by Mock et al., Physical Review B 96, 245205, 2017), so hole barriers are probably too low. So these values are this method's, and aren't known to be a real contact's.", "properties": {}}, "notes": ["with one cell, the barrier is that of the arrangement found, and another search could give a different one", "every interface is clean and at 0 K; the search lets the outer 3 to 4 Å of each crystal mix, which for a reactive metal can take up most or all of the contact, as that may be only 11 Å thick", "the search is short and can miss the lowest arrangement, and the barriers have no image lowering or band bending", "the k-mesh is shifted to leave out the zone's centre, so states at a band's very edge aren't sampled; a negative barrier means that the Fermi level lies in the band, and its size is rough", "VASP supplied the band edges' small steps from the k-mesh to the true extrema, and the spin–orbit shift", "in choosing the cells, any more or less O than a stoichiometric face has was priced at whichever end of the semiconductor's range of chemical potentials favours it least", "the learned potential has no spin; in r²SCAN the moments were set parallel and no other order was tried, though the real crystal may be antiferromagnetic or nonmagnetic"], "caution": "Some of these results are doubtful; see the notes after them.", "electron_barrier_eV": 1.55, "hole_barrier_eV": 3.07, "hse06_band_gap_eV": 4.62, "interface_energy_J_per_m2": 1.51, "interface_energy_with_no_reservoir_J_per_m2": 1.51, "values_are": "means over the cells", "cells_without_a_result": 0, "barrier_standard_error_eV": 0.27, "barrier_standard_error_is": "from the 0.27 eV by which such a contact's cells usually scatter", "chemical_potentials_against_the_elements_eV": {"Ga": -2.59, "O": -1.72, "Fe": 0.02, "Cu": 0.02, "Ge": 0.02}, "cells": [{"contact_face": "(001)", "contact_strains_percent": [6.6, 0.0], "area_angstrom2": 43.0, "formula": "Cu8Fe19Ga40Ge20O60", "electron_barrier_eV": 1.55, "hole_barrier_eV": 3.07, "interface_energy_J_per_m2": 1.51, "rough_electron_barriers_at_the_semiconductors_upper_and_lower_faces_from_the_field_in_its_middle_eV": [1.39, 1.72], "k_mesh": [6, 4, 1], "largest_force_eV_per_angstrom": 0.119, "relaxation_settled": true, "thickest_mixed_layer_angstrom": 0.0, "contact_atoms": 47, "contact_atoms_over_3.6_angstrom_from_the_semiconductors": 34, "structure_from_the_learned_potential": {"lattice_angstrom": [[4.984, 0.0, 0.0], [0.0, 8.633, 0.0], [0.707, 3.558, 38.208]], "species": ["Cu", "Cu", "Cu", "Cu", "Fe", "Fe", "Ge", "Ge", "Ge", "Ge", "Ga", "Ga", "O", "O", "O", "O", "O", "O", "Ga", "Ga", "Ga", "Ga", "O", "O", "O", "O", "O", "O", "Ga", "Ga", "Ga", "Ga", "O", "O", "O", "O", "O", "O", "Ga", "Ga", "Ga", "Ga", "O", "O", "O", "O", "O", "O", "Ga", "Ga", "Ga", "Ga", "O", "O", "O", "O", "O", "O", "Ga", "Ga", "Ga", "Ga", "O", "O", "O", "O", "O", "O", "Ga", "Ga", "Ga", "Ga", "O", "O", "O", "O", "O", "O", "Ga", "Ga", "Ga", "Ga", "O", "O", "O", "O", "O", "O", "Ga", "Ga", "Ga", "Ga", "O", "O", "O", "O", "O", "O", "Ga", "Ga", "Ga", "Ga", "O", "O", "O", "O", "O", "O", "Ga", "Ga", "Ge", "Fe", "Fe", "Ge", "Fe", "Ge", "Ge", "Fe", "Fe", "Fe", "Fe", "Ge", "Ge", "Ge", "Ge", "Fe", "Fe", "Cu", "Cu", "Cu", "Cu", "Fe", "Fe", "Ge", "Ge", "Ge", "Ge", "Fe", "Fe", "Fe", "Fe", "Ge", "Ge", "Ge", "Ge", "Fe", "Fe"], "cartesian_positions_angstrom": [[2.385, 6.501, -15.563], [2.384, 2.074, -15.506], [4.845, 2.177, -15.461], [4.851, 6.383, -15.406], [0.92, -0.016, -14.315], [1.494, 4.3, -14.158], [3.415, 8.601, -14.24], [3.958, 4.287, -14.168], [1.289, 6.507, -13.289], [1.166, 2.111, -13.283], [4.894, 8.583, -11.982], [2.472, 4.263, -11.789], [0.85, 6.998, -11.48], [0.869, 1.528, -11.452], [3.426, 2.785, -11.207], [3.29, 5.821, -11.204], [3.263, 8.523, -11.181], [0.77, 4.186, -11.059], [2.523, 1.402, -10.304], [4.96, 5.688, -10.287], [2.557, 7.146, -9.933], [4.949, 2.891, -9.894], [1.696, 0.056, -9.102], [4.247, 7.052, -8.994], [4.052, 1.433, -8.984], [1.53, 5.786, -8.979], [1.707, 2.688, -8.961], [4.204, 4.408, -8.918], [2.459, 4.307, -8.143], [0.018, 8.618, -8.153], [2.499, 1.451, -7.521], [4.968, 5.752, -7.519], [3.458, -0.008, -6.762], [0.981, 4.312, -6.736], [0.761, 1.291, -6.735], [0.748, 7.325, -6.733], [3.239, 5.627, -6.717], [3.248, 3.006, -6.719], [0.003, 2.869, -5.901], [2.487, 7.196, -5.901], [4.985, -0.004, -5.303], [2.495, 4.319, -5.295], [1.739, 8.504, -4.49], [4.226, 1.564, -4.495], [1.512, 2.873, -4.492], [4.232, 4.186, -4.487], [1.732, 5.886, -4.486], [4.005, 7.193, -4.492], [2.492, 1.439, -3.657], [0.0, 5.755, -3.657], [0.0, 2.878, -3.064], [2.492, 7.194, -3.064], [0.757, 4.445, -2.24], [3.249, 2.75, -2.24], [0.979, 1.439, -2.24], [3.249, 0.128, -2.24], [0.757, 7.066, -2.24], [3.471, 5.755, -2.24], [2.492, 4.316, -1.417], [0.0, 0.0, -1.417], [2.492, 1.439, -0.823], [0.0, 5.755, -0.823], [4.228, 1.311, 0.0], [1.736, 3.006, 0.0], [4.005, 4.316, 0.0], [1.736, 5.627, 0.0], [4.228, 7.322, 0.0], [1.513, 8.633, 0.0], [0.0, 2.878, 0.823], [2.492, 7.194, 0.823], [2.492, 4.316, 1.417], [4.984, 8.633, 1.417], [3.249, 5.884, 2.24], [0.757, 4.188, 2.24], [3.471, 2.878, 2.24], [0.757, 1.567, 2.24], [3.249, 8.505, 2.24], [0.979, 7.194, 2.24], [0.0, 5.755, 3.064], [2.492, 1.439, 3.064], [0.0, 2.878, 3.657], [2.492, 7.194, 3.657], [1.738, 2.745, 4.488], [4.233, 4.448, 4.485], [1.512, 5.759, 4.498], [4.23, 7.067, 4.487], [1.739, 0.135, 4.498], [4.014, 1.437, 4.508], [2.499, 4.316, 5.271], [4.986, 8.624, 5.286], [0.009, 5.766, 5.904], [2.492, 1.444, 5.903], [3.263, 5.669, 6.728], [0.775, 7.353, 6.741], [3.434, 8.626, 6.759], [0.95, 4.293, 6.735], [3.252, 3.012, 6.736], [0.776, 1.36, 6.792], [2.489, 7.202, 7.697], [4.957, 2.886, 7.688], [2.483, 4.348, 8.023], [4.983, 0.052, 8.062], [4.095, 7.288, 9.006], [1.781, 5.852, 8.908], [4.175, 4.228, 8.951], [4.205, 1.535, 8.968], [1.575, 2.998, 9.082], [1.63, 8.531, 9.112], [0.099, 5.774, 9.614], [2.512, 1.46, 9.675], [4.185, 3.56, 10.966], [1.636, 3.477, 11.022], [1.706, 8.179, 11.124], [4.14, 7.816, 11.083], [4.724, 5.627, 11.972], [2.005, 5.476, 12.344], [1.752, 1.526, 12.401], [3.16, 3.398, 13.133], [0.539, 8.122, 13.111], [0.544, 3.502, 13.189], [3.08, 7.389, 13.13], [4.354, 1.44, 14.026], [4.306, 5.624, 14.25], [1.873, 3.513, 15.101], [1.819, 7.847, 15.05], [4.352, 3.55, 15.452], [4.309, 7.894, 15.361], [3.078, 1.39, 16.363], [3.08, 5.722, 16.462], [0.585, 1.387, 16.392], [0.6, 5.718, 16.439], [1.847, 3.547, 17.386], [1.822, 7.873, 17.349], [4.329, 3.539, 17.705], [4.324, 7.88, 17.666], [1.838, 1.367, 18.699], [1.846, 5.743, 18.753], [0.627, 3.184, 19.59], [0.605, 7.57, 19.627], [3.074, 3.92, 19.621], [3.038, 8.191, 19.591], [4.376, 1.327, 20.392], [4.317, 5.749, 20.404], [1.848, 3.533, 21.56], [1.819, 7.848, 21.638], [4.387, 3.524, 21.707], [4.242, 7.841, 21.788]]}, "structure_relaxed_in_r2scan": {"lattice_angstrom": [[4.984, 0.0, 0.0], [0.0, 8.633, 0.0], [0.607, 3.554, 38.767]], "species": ["Cu", "Cu", "Cu", "Cu", "Fe", "Fe", "Ge", "Ge", "Ge", "Ge", "Ga", "Ga", "O", "O", "O", "O", "O", "O", "Ga", "Ga", "Ga", "Ga", "O", "O", "O", "O", "O", "O", "Ga", "Ga", "Ga", "Ga", "O", "O", "O", "O", "O", "O", "Ga", "Ga", "Ga", "Ga", "O", "O", "O", "O", "O", "O", "Ga", "Ga", "Ga", "Ga", "O", "O", "O", "O", "O", "O", "Ga", "Ga", "Ga", "Ga", "O", "O", "O", "O", "O", "O", "Ga", "Ga", "Ga", "Ga", "O", "O", "O", "O", "O", "O", "Ga", "Ga", "Ga", "Ga", "O", "O", "O", "O", "O", "O", "Ga", "Ga", "Ga", "Ga", "O", "O", "O", "O", "O", "O", "Ga", "Ga", "Ga", "Ga", "O", "O", "O", "O", "O", "O", "Ga", "Ga", "Ge", "Fe", "Fe", "Ge", "Fe", "Ge", "Ge", "Fe", "Fe", "Fe", "Fe", "Ge", "Ge", "Ge", "Ge", "Fe", "Fe", "Cu", "Cu", "Cu", "Cu", "Fe", "Fe", "Ge", "Ge", "Ge", "Ge", "Fe", "Fe", "Fe", "Fe", "Ge", "Ge", "Ge", "Ge", "Fe", "Fe"], "cartesian_positions_angstrom": [[2.312, 6.526, -15.673], [2.307, 2.081, -15.602], [4.764, 2.196, -15.546], [4.77, 6.392, -15.451], [0.66, 0.008, -14.343], [1.588, 4.333, -14.195], [3.206, 8.618, -14.198], [4.038, 4.27, -14.122], [1.271, 6.565, -13.287], [1.071, 2.132, -13.282], [4.865, 8.598, -11.95], [2.5, 4.28, -11.785], [0.869, 7.042, -11.428], [0.853, 1.529, -11.394], [3.426, 2.805, -11.159], [3.302, 5.826, -11.154], [3.245, 8.534, -11.138], [0.787, 4.208, -11.066], [2.508, 1.417, -10.292], [4.974, 5.701, -10.28], [2.551, 7.155, -9.925], [4.955, 2.898, -9.906], [1.705, 0.067, -9.052], [4.246, 7.062, -8.974], [4.047, 1.446, -8.958], [1.53, 5.794, -8.955], [1.701, 2.706, -8.944], [4.216, 4.414, -8.903], [2.466, 4.311, -8.143], [0.012, 8.626, -8.146], [2.495, 1.447, -7.528], [4.972, 5.757, -7.52], [3.463, 0.002, -6.734], [0.982, 4.321, -6.714], [0.763, 1.292, -6.712], [0.743, 7.326, -6.705], [3.245, 5.629, -6.701], [3.242, 3.002, -6.704], [0.002, 2.873, -5.904], [2.488, 7.198, -5.902], [4.983, -0.002, -5.3], [2.494, 4.319, -5.3], [1.735, 8.503, -4.476], [4.226, 1.566, -4.483], [1.512, 2.876, -4.48], [4.229, 4.186, -4.476], [1.733, 5.886, -4.478], [4.004, 7.194, -4.48], [2.492, 1.439, -3.657], [0.0, 5.755, -3.657], [0.0, 2.878, -3.064], [2.492, 7.194, -3.064], [0.757, 4.445, -2.24], [3.249, 2.75, -2.24], [0.979, 1.439, -2.24], [3.249, 0.128, -2.24], [0.757, 7.066, -2.24], [3.471, 5.755, -2.24], [2.492, 4.316, -1.417], [0.0, 0.0, -1.417], [2.492, 1.439, -0.823], [0.0, 5.755, -0.823], [4.228, 1.311, 0.0], [1.736, 3.006, 0.0], [4.005, 4.316, 0.0], [1.736, 5.627, 0.0], [4.228, 7.322, 0.0], [1.513, 8.633, 0.0], [0.0, 2.878, 0.823], [2.492, 7.194, 0.823], [2.492, 4.316, 1.417], [4.984, 8.633, 1.417], [3.249, 5.884, 2.24], [0.757, 4.188, 2.24], [3.471, 2.878, 2.24], [0.757, 1.567, 2.24], [3.249, 8.505, 2.24], [0.979, 7.194, 2.24], [0.0, 5.755, 3.064], [2.492, 1.439, 3.064], [0.0, 2.878, 3.657], [2.492, 7.194, 3.657], [1.744, 2.757, 4.472], [4.226, 4.447, 4.47], [1.509, 5.754, 4.486], [4.234, 7.065, 4.474], [1.729, 0.136, 4.467], [4.008, 1.436, 4.479], [2.499, 4.319, 5.284], [4.983, 8.629, 5.281], [-0.001, 5.757, 5.909], [2.491, 1.445, 5.897], [3.238, 5.644, 6.716], [0.792, 7.336, 6.706], [3.434, 8.62, 6.704], [0.935, 4.286, 6.746], [3.238, 3.018, 6.731], [0.772, 1.359, 6.754], [2.485, 7.19, 7.692], [4.951, 2.877, 7.688], [2.454, 4.341, 8.048], [4.986, 0.03, 8.03], [4.053, 7.254, 8.871], [1.726, 5.842, 8.935], [4.153, 4.222, 8.983], [4.21, 1.525, 8.898], [1.573, 2.969, 9.092], [1.629, 8.534, 9.081], [0.011, 5.829, 9.609], [2.535, 1.44, 9.632], [4.108, 3.583, 10.978], [1.639, 3.515, 11.151], [1.624, 7.913, 11.138], [4.1, 8.018, 11.176], [4.49, 5.743, 12.022], [1.899, 5.733, 12.493], [1.632, 1.401, 12.541], [2.903, 3.559, 13.322], [0.424, 7.856, 13.304], [0.404, 3.666, 13.253], [2.896, 7.871, 13.374], [4.121, 1.402, 14.053], [4.124, 5.725, 14.416], [1.616, 3.531, 15.422], [1.624, 7.883, 15.46], [4.105, 3.509, 15.504], [4.117, 7.934, 15.535], [2.896, 1.393, 16.666], [2.896, 5.72, 16.72], [0.408, 1.403, 16.682], [0.412, 5.714, 16.708], [1.689, 3.553, 17.805], [1.661, 7.872, 17.843], [4.176, 3.577, 17.877], [4.147, 7.848, 17.914], [1.686, 1.39, 19.181], [1.657, 5.708, 19.182], [0.416, 3.527, 20.006], [0.422, 7.856, 20.021], [2.908, 3.559, 19.966], [2.91, 7.872, 20.055], [4.17, 1.384, 20.789], [4.159, 5.7, 20.803], [1.695, 3.544, 22.096], [1.626, 7.852, 22.196], [4.23, 3.533, 22.168], [4.081, 7.859, 22.237]]}}], "notes_on_the_results": {"notes": ["the learned potential has this contact's own cell up to 5% from r²SCAN's, so its choice of cells, and the strain energy that the interface energy rests on, are less sure"]}, "run_times": ["structure search with the learned potential PET-MAD (147 atoms): 1,336 s on 16 vCPUs (AMD EPYC).", "r²SCAN relaxation in our DFT code (147 atoms): 2,214 s on 16 vCPUs (AMD EPYC).", "r²SCAN single point in our DFT code (147 atoms): 6,515 s on 16 vCPUs (AMD EPYC)."]}